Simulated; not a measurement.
{"formula": "V6PtAu", "space_group": "Pm-3", "property": "a calculation that gave no result", "of": {"calculation": "magnetocrystalline anisotropy", "settings": {"functional": "r2SCAN", "self-consistent": false}}, "method": {"name": "magnetocrystalline anisotropy, for the crystal as relaxed in r²SCAN", "program": "dft"}, "notes": ["The remaining notes are on the crystal's structure and ground state.", "r²SCAN can give a metal moments that are too large, or that the real one lacks, and can choose the wrong order."], "structure": {"cell": {"a": 4.837}, "sites": [["V", "6f", 0.246, 0, 0.5], ["Pt", "1a", 0, 0, 0], ["Au", "1b", 0.5, 0.5, 0.5]], "relaxed_in": "r²SCAN", "starting_structure": "a calculated one from the Open Quantum Materials Database"}, "ground_state": {"method": "r²SCAN", "program": "dft", "energy_above_hull_meV_per_atom": 22, "magnetic_order": "antiferromagnetic"}, "notes_on_the_results": {"notes": ["The anisotropy is not settled, since the spins' response to spin–orbit coupling comes out unstable. An unstable response may be the method's fault, or the calculated collinear order may be no minimum."]}, "run_times": {"this_calculation": ["r²SCAN single point with force-theorem magnetic anisotropy, stopped by an error, 3 runs (8 atoms, 432 k-points, spin-polarised): 59 to 82 s each on 16 vCPUs (AMD EPYC), summing to 3.4 min."]}}